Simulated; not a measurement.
{"formula": "C11H11BF2O3S", "space_group": "P-1", "property": "spin–orbit splittings at the band edges", "method": {"name": "r²SCAN with spin–orbit coupling", "program": "dft", "known_error": "In our tests on 11 semiconductors with no atom heavier than tellurium, r²SCAN's split-off energies were typically 5% under the measured ones (in Carrier and Wei, arXiv:cond-mat/0403409), while its gaps are usually too narrow, and its spin splittings have had only one test against measurement (Sakano et al., arXiv:1205.3005)."}, "notes": ["The bands, and so the gap, were made self-consistent with spin–orbit coupling, with no atom moved.", "The crystal has an inversion, which with time reversal keeps every level twofold, so no band's spins are split.", "Coordinates of k are in the reciprocal axes of the conventional cell.", "The remaining notes are on the crystal's structure and ground state.", "In a crystal of molecules, the gap in r²SCAN+rVV10 was typically 35 to 45% narrower than by G₀W₀ in our tests."], "values": {"r²SCAN_gap_without_the_coupling_eV": 2.38, "r²SCAN_gap_with_the_coupling_eV": 2.38, "valence_top_at": "near k = (0, 0.5, −0.33)", "conduction_bottom_at": "Γ", "valence_spin_splitting_meV": 0, "valence_spin_splitting_coefficient_α_eV_Å": 0, "conduction_spin_splitting_meV": 0, "conduction_spin_splitting_coefficient_α_eV_Å": 0}, "structure": {"cell": {"a": 7.919, "b": 7.805, "c": 10.808, "alpha": 104.11, "beta": 101.79, "gamma": 113.22}, "sites": [["C", "2i", 0.0169, 0.2509, 0.4664], ["C", "2i", 0.095, 0.2112, 0.6908], ["C", "2i", 0.1537, 0.2686, 0.5867], ["C", "2i", 0.1748, 0.7891, 0.548], ["C", "2i", 0.2286, 0.2274, 0.8025], ["C", "2i", 0.2493, 0.5984, 0.0531], ["C", "2i", 0.297, 0.8181, 0.6721], ["C", "2i", 0.3513, 0.3418, 0.5995], ["C", "2i", 0.3737, 0.1079, 0.1357], ["C", "2i", 0.4265, 0.3043, 0.8147], ["C", "2i", 0.4879, 0.3614, 0.7119], ["H", "2i", 0.0573, 0.8504, 0.3173], ["H", "2i", 0.1836, 0.1785, 0.8813], ["H", "2i", 0.1789, 0.5904, 0.9529], ["H", "2i", 0.1948, 0.4492, 0.0582], ["H", "2i", 0.2307, 0.8008, 0.4658], ["H", "2i", 0.2211, 0.6925, 0.1305], ["H", "2i", 0.2203, 0.0694, 0.1149], ["H", "2i", 0.3605, 0.581, 0.2811], ["H", "2i", 0.3969, 0.3832, 0.519], ["H", "2i", 0.3894, -0.005, 0.0641], ["H", "2i", 0.4538, 0.2541, 0.1303], ["B", "2i", 0.025, 0.7141, 0.7546], ["O", "2i", 0.0845, 0.2722, 0.3667], ["O", "2i", 0.2379, 0.8, 0.7738], ["O", "2i", 0.4535, 0.6837, 0.0722], ["S", "2i", 0.4601, 0.1155, 0.3053], ["F", "2i", 0.0033, 0.8194, 0.8676], ["F", "2i", 0.0441, 0.4854, 0.2593]], "relaxed_in": "r²SCAN+rVV10", "starting_structure": "a measured one from the Crystallography Open Database"}, "ground_state": {"method": "r²SCAN+rVV10", "program": "dft", "energy_above_hull_meV_per_atom": 169, "magnetic_order": "none"}, "notes_on_the_results": {"notes": ["Without the coupling, neither edge is a threefold level that lies clear of the other bands, so no split-off energy is given."]}, "run_times": {"this_property": ["r²SCAN single point, 2 runs (58 atoms): 8 s (18 k-points) and 20 s (75 k-points) on 16 vCPUs (Intel Xeon).", "r²SCAN single point with band energies, 3 runs (58 atoms, 18 k-points): from 16 s (bands at 15 k-points) to 37 s (bands at 94 k-points) on 16 vCPUs (Intel Xeon), summing to 77 s.", "r²SCAN+SOC single point with band energies (58 atoms, 18 k-points, with a search for the band edges over many further k-points): 31 s on 16 vCPUs (Intel Xeon).", "Together these used 36 vCPU-minutes."]}}